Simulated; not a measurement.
{"formula": "LaY3O6", "space_group": "C2", "property": "point defect", "of": {"defect": "La vacancy", "site": ["La", "4c", 0.03, 0.7764, 0.2831]}, "method": {"name": "r²SCAN supercell at one k-point, searched from several starting structures in PBEsol, corrected for its size, and set against HSE06's band edges", "program": "VASP 6.6.1, with our DFT code for the band edges and the permittivity, and pydefect 0.10.1 for the correction"}, "notes": ["Only the nearest neighbours are listed, so longer bonds may be left out.", "The remaining notes are on the crystal's structure and ground state.", "The gap in r²SCAN is typically 20 to 30% too narrow, by our tests."], "caution": "Some of these results are doubtful; see the notes after them.", "structure": {"cell": {"a": 15.293, "b": 10.789, "c": 10.785, "beta": 134.85}, "sites": [["La", "2a", 0, 0, 0], ["La", "2a", 0, 0.4939, 0], ["La", "4c", 0.03, 0.7764, 0.2831], ["Y", "2b", 0, 0.0609, 0.5], ["Y", "2b", 0, 0.5543, 0.5], ["Y", "4c", 0.0344, 0.2758, 0.7812], ["Y", "4c", 0.2415, 0.2789, 0.7386], ["Y", "4c", 0.2485, 0.5261, 0.9667], ["Y", "4c", 0.2487, 0.0262, 0.5339], ["Y", "4c", 0.2497, 0.2742, 0.249], ["O", "4c", 0.1056, 0.4049, 0.7045], ["O", "4c", 0.114, 0.1517, 0.0087], ["O", "4c", 0.1152, 0.1755, 0.4747], ["O", "4c", 0.1156, 0.9096, 0.5266], ["O", "4c", 0.1232, 0.3699, 0.2684], ["O", "4c", 0.1227, 0.6482, 0.2189], ["O", "4c", 0.123, 0.6698, 0.7568], ["O", "4c", 0.1317, 0.8761, 0.993], ["O", "4c", 0.1519, 0.1361, 0.7811], ["O", "4c", 0.1534, 0.6302, 0.5256], ["O", "4c", 0.1565, 0.4112, 0.0219], ["O", "4c", 0.1591, 0.9171, 0.2917]], "relaxed_in": "r²SCAN", "starting_structure": "a guess, made by putting other elements into another crystal's structure, and relaxing or resizing it with learned potentials"}, "values": {"stable_charges": null, "transition_levels": null, "formation_energy_with_fermi_level_at_valence_band_top_eV": null, "formation_energy_with_fermi_level_in_mid_gap_eV": null}, "ground_state": {"method": "r²SCAN", "program": "our DFT code", "energy_above_hull_meV_per_atom": 22, "magnetic_order": "none"}, "notes_on_the_results": {"notes": ["Charges from +3 to −3 were calculated, in a supercell of 80 atoms whose images lie 10.8 Å apart. There, at one mean-value k-point, away from Γ, VASP relaxed 66 defect structures with PBEsol, and then, with r²SCAN, the best at each charge that the defect held. A relaxation stops, often at its first step in the second functional, once it is predicted to gain under 4 meV more in the first or 8 meV in the second, and that gain is counted. One that runs out of steps may have up to 50 meV left. The size correction (after Kumagai and Oba) uses a static permittivity of 14.0 to 14.2 by axis. Of three sites it is on the one that is lowest at a charge of −3, by 0.02 and 0.09 eV in PBEsol. Its other charges were started only there, and on another site its levels may differ.", "The band edges are HSE06's, by our DFT code, 5.2 eV apart. Aligned by the mean electrostatic potential, HSE06's valence-band top lies 0.72 eV below r²SCAN's, and its conduction-band bottom 0.29 eV above r²SCAN's, whose gap is 4.18 eV with the supercell's settings. Unless it is said below, a deep level stays put while those edges move, so its depth changes by that edge's shift.", "The defect's levels aren't settled, since at a charge of −1 a run didn't finish or didn't settle.", "The study goes on without counting those runs of the defect, so none of the numbers below is settled. As the Fermi level rises through the gap, the defect's charge goes from +3 to +1, then 0, then −2, then −3. (+3/+1) isn't settled: at a charge of +2, its electron might trap itself in so polar a crystal, and no distortion that would trap it was calculated. Whatever that state's energy, the charges +3 and +1 cross 0.50 eV above the valence-band top and 4.69 eV below the conduction-band bottom. The charge of +1 may not be stable at all, since the state at a charge of +2 may lie lower. (+1/0) lies 0.61 eV above the valence-band top and 4.58 eV below the conduction-band bottom. (0/−2) isn't settled: it comes out 1.40 eV above the valence-band top and 3.79 eV below the conduction-band bottom, but would move towards the trapped hole's level by as much as that one is too deep, divided by its change of charge. The crossing (0/−3) doesn't depend on that, and lies 1.58 eV above the valence-band top. (−2/−3) lies 1.93 eV above the valence-band top and 3.26 eV below the conduction-band bottom: its hole traps itself on a single O (one with 3 Y neighbours). That comes from the closed shell's own orbital, counted from the band edge, which avoids the self-interaction that spreads such a carrier. This level moves with that edge, so HSE06's shift is no part of its depth.", "At a charge of −3, its 6 nearest O (at first 2.36 to 2.44 Å away) move by 0.1 to 0.3 Å outwards. At a charge of 0, with one unpaired electron and 90% of the atoms' spin on two O, one O atom nearby moves 1.2 Å, and then has 1 O at 1.36 Å, while one other O atom moves 0.8 Å. At a charge of +1, one O atom nearby moves 2.3 Å, into the empty site, and then has 2 O at 1.47 to 1.51 Å. At a charge of +3, one O atom nearby moves 2.5 Å, into the empty site, and then has 1 O at 1.36 Å, and 4 atoms have between them formed 2 O–O bonds of 1.36 to 1.41 Å. At a charge of −2 the defect has the trapped hole. 78% of its orbital is on one O, with 8% on another O nearby. The first O's 3 bonds to Y, of 2.19 to 2.23 Å, lengthen by between 0.11 and 0.19 Å.", "Formation energy, not settled: 2.51 eV with the Fermi level in mid-gap (3.95 eV at the valence-band top and −5.28 eV at the conduction-band bottom), under the conditions of growth that favour the defect most, with a chemical potential, counted from the element at 0 K, of −7.56 eV for La, in equilibrium with O₂ gas at 1000 K and 1 bar and solid La₂O₃ from the Materials Project. Under the conditions that favour it least, it costs 7.56 eV more. Where the energy is below zero, the defect would form until it had moved the Fermi level. These energies put the crystal 22 meV per atom above its competing phases of other formulas, which is within the functional's error, so it is taken as level with them, which narrows the chemical potentials' range or fixes them.", "At a charge of −2 the defect can capture an electron from the conduction-band bottom, which frees 3.26 eV. Its luminescence isn't settled, since its levels aren't, so these numbers are only for information. The atoms then move, by 2.7 amu^½ Å in mass-weighted distance, and give 1.17 eV to phonons, so the emission peaks at 2.09 eV. Of that relaxation, 0.35 eV is the correction for the cell's size, mostly for the ions' polarisation beyond it. The motion and its forces are only those within the cell. By the forces that set off that motion, the phonons' mean energy is 45 meV, and so the Huang–Rhys factor is 26. That makes the band 0.54 eV wide at half its height in the cold, and 0.65 eV at 300 K. The two states' parabolas cross 0.93 eV up, which is the classical barrier to capture without light. Any error in HSE06's gap passes into these energies.", "At a charge of +1 and −1 at least one starting structure didn't settle, or rearranged the whole cell, and is left out. At a charge of −1 or above, the vacancy's holes can bond the anions around it in many ways. So further starting structures brought those anions together, or moved one towards the empty site. The most promising new structures, if any, were also relaxed in r²SCAN, and count where it finds them clearly lower. A still lower one isn't ruled out. Much of the conduction-band bottom lies on La, whose 4f levels r²SCAN misplaces, so the defect's levels are less sure than usual.", "These further numbers aren't settled. A state at a charge of +2 isn't counted, since this method can't put a further, loosely held hole on the same footing as the trapped first one. If it is counted, then by r²SCAN's own states, at +3, +2, +1, 0, −1, −2 and −3, without the trapped one, (+3/+2) lies 0.23 eV above the valence-band top, and (+2/0) lies 0.69 eV above the valence-band top."], "on_the_method": {"known_error": "This sort of defect wasn't checked systematically, but donors' levels deeper than 0.1 eV were 0.4 eV from measured ones on average, and anion vacancies' 0.6 eV; formation energies were 0.5 eV off for Schottky and Frenkel pairs, nearly all in halides, and a like calculation of neutral oxygen vacancies was 0.8 eV off."}}, "run_times": {"this_property": ["Our DFT code, r²SCAN single point (40 atoms, 24 k-points): 25 s on 16 vCPUs (Intel Xeon).", "Our DFT code, HSE06 single point with band energies (40 atoms, 2×2×2 k-mesh, bands at 1 k-point): 6.3 min on 16 vCPUs (Intel Xeon).", "Our DFT code, r²SCAN single point with band energies (40 atoms, 3×3×3 k-mesh, bands at 4 k-points): 33 s on 16 vCPUs (Intel Xeon).", "Our DFT code, r²SCAN DFPT Γ-point phonons, permittivity and Born charges with their ground state (40 atoms, 24 k-points, further k-points of its own for the field's response): 4.6 min on 16 vCPUs (AMD EPYC).", "pydefect, finite-size charge corrections, 75 runs: 2 to 6 s each on 4 vCPUs, summing to 3.6 min.", "Its runs, timed or not, include those on the perfect crystal, and any on an element, but not those behind its hull of competing phases."]}}